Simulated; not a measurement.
{"formula": "Mg4SnSb", "space_group": "P4/mmm", "property": "electric field gradients and quadrupole couplings", "method": {"name": "r²SCAN", "program": "dft", "known_error": "In our tests on 74 crystals, 83 quadrupole couplings of various elements lay typically 10% from the measured ones, and within 25% four times in five, though small ones can be far off."}, "notes": ["The gradients are for atoms at rest. Vzz is the tensor's principal value of largest size. A coupling is the size of eQVzz/h, for the isotope's tabulated quadrupole moment Q (Stone, IAEA, INDC(NDS)-0833, 2021).", "Spin–orbit coupling is left out, which can move the gradients at and beside Sn and Sb. In our tests it moved some heavy elements' by next to nothing, and Bi's in Bi₂Se₃ by over half."], "caution": "Some of these results are doubtful; see the notes after them.", "values": {"sites": {"Mg": {"Vzz_1e21_V_per_m2": -0.46, "asymmetry": 0.88, "isotope": "25Mg", "quadrupole_coupling_size_MHz": 2.21, "highest_NQR_line_MHz": 0.597}, "Sn": {"Vzz_1e21_V_per_m2": 1.09, "asymmetry": 0.0}, "Sb": {"Vzz_1e21_V_per_m2": -0.7, "asymmetry": 0.0, "Vzz_axis": "along c", "isotope": "121Sb", "quadrupole_coupling_size_MHz": 9.23, "highest_NQR_line_MHz": 2.77}}}, "structure": {"cell": {"a": 4.807, "c": 6.805}, "sites": [["Mg", "4i", 0, 0.5, 0.242], ["Sn", "1a", 0, 0, 0], ["Sb", "1d", 0.5, 0.5, 0.5]], "relaxed_in": "r²SCAN", "starting_structure": "a calculated one from the Alexandria database"}, "ground_state": {"method": "r²SCAN", "program": "dft", "energy_above_hull_meV_per_atom": 101, "magnetic_order": "none"}, "notes_on_the_results": {"notes": ["By Löwdin's projections, Sb's p orbital along the axis of Vzz holds 1.64 electrons, and the two across it 1.64 each on average. These counts move charge from anions to cations, so they compare only between sites with like neighbours, and to about 0.03 electron. In our tests an imbalance of under 0.2 electron followed the gradient poorly.", "At Mg and Sn, a coarser mesh of k-points may change the gradient by up to a quarter, or by 0.04 × 10²¹ V/m² where it is small.", "Where the asymmetry is near 1, Vzz's sign and axis say little."]}, "run_times": {"this_property": ["r²SCAN single point with electric field gradients (6 atoms, 2,592 k-points): 11 s on 16 vCPUs (AMD EPYC).", "r²SCAN single point with electric field gradients (6 atoms, 1,210 k-points): 16 s on 4 vCPUs (AMD EPYC).", "r²SCAN single point (6 atoms, 500 k-points): 11 s on 4 vCPUs (AMD EPYC).", "Together these used 4.7 vCPU-minutes."]}}